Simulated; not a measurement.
{"formula": "NpGa2", "space_group": "P6/mmm", "property": "magnetic ground state among collinear orders", "method": {"name": "r²SCAN", "program": "dft", "known_error": "On compounds of Ce, Yb and the actinides in our tests, it told rightly whether a magnet has a net moment or is an antiferromagnet in 29 of 41, and gave moments to 30 of 43 that have no magnetic order."}, "notes": ["The moments are spins alone, and a site's is that within a sphere whose radius is about 0.4 of its atom's shortest bond.", "The values with spin–orbit coupling rest on a further run, with no atom moved and the spins started along c. All the others leave it out.", "A partly filled 5f shell has several states in r²SCAN, and a calculation can end in one that is up to 0.1 eV per atom above the lowest, with another gap and another ranking of the magnetic orders. In our tests, r²SCAN's volumes for metals with moments on uranium, plutonium or americium ran from 6% too small to 15% too large.", "The moments on neptunium are the spins alone, without the orbital moment, which opposes the spin and is usually as large or larger. The real moments on neptunium, and their order, may be quite different, and in many such metals they vanish.", "DFT can miss strong correlation in the 5f bands of neptunium, so the real states at the Fermi level may be quite different.", "r²SCAN can give a metal moments that are too large, or that the real one lacks, and can choose the wrong order."], "caution": "Some of these results are doubtful; see the notes after them.", "values": {"magnetic_order": "antiferromagnetic", "kind_of_order_is_decided_in_this_method": false, "net_moment_μB_per_formula_unit": 0.0, "site_moments_μB": {"Np": [3.86, -3.86]}, "with_spin_orbit": {"sizes_of_spin_moments_μB": {"Np": 3.65}}, "without_it_on_the_same_k_points": {"sizes_of_spin_moments_μB": {"Np": 3.86}}, "list_of_orders_from_another_structure_or_filling": [{"order": "the ground state's order (spins opposed in all of the Np–Np pairs at 4.17 Å, 2/3 at 4.25 Å and 2/3 at 7.36 Å)", "energy_meV_per_magnetic_atom": -382}, {"order": "spins opposed in none of the Np–Np pairs at 4.17 Å, 2/3 at 4.25 Å and 1/3 at 7.36 Å", "energy_meV_per_magnetic_atom": -184}, {"order": "spins opposed in none of the Np–Np pairs at 4.17 Å, 2/3 at 4.25 Å and 2/3 at 7.36 Å", "energy_meV_per_magnetic_atom": -179}, {"order": "parallel spins", "energy_meV_per_magnetic_atom": 0}]}, "structure": {"cell": {"a": 4.249, "c": 4.171}, "sites": [["Np", "1a", 0, 0, 0], ["Ga", "2d", "1/3", "2/3", 0.5]], "relaxed_in": "r²SCAN", "starting_structure": "a measured one from the Crystallography Open Database"}, "ground_state": {"method": "r²SCAN", "program": "dft", "energy_above_hull_meV_per_atom": 0}, "notes_on_the_results": {"notes": ["By their coarse meshes of k-points, the list's energies can be several meV off.", "The runs in the list of orders had another structure, spin state or filling of the orbitals than the ground state, so their energies don't measure the coupling of its spins.", "Spins are opposed in all of the Np–Np pairs at 4.17 Å and in 2/3 at 4.25 Å. The spins form alternating (101) layers, 2.8 Å apart.", "This is the lowest state found from five collinear starts. The list's distances and energies, per Np, are from rougher runs with fewer k-points, on the structure to which parallel spins first relaxed. With the full k-points, this state lies 353 meV per Np below parallel spins. Relaxing the crystal in its magnetic order failed or led to another order, so its structure is not its own minimum. The list leaves out further states, from +43 up.", "Its orders lie further apart than couplings of spins could put them, mostly by their fillings of the 5f orbitals, so the order is in doubt."]}}